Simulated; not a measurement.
{"series": "CH3CO* → CH3C* + O*, on the clean faces of conductors", "what_changes": "the face", "about": "These values are gathered from the members' own records, and the series may have further members that aren't given here. A pair of members is compared in the methods that have both. The methods disagree on it if two put it in opposite orders, each by more than any stated margin, and it's otherwise too close to tell if one is within that margin. Signs are counted likewise. A percentage is null where the mean size is within the margin. Agreement between methods doesn't show that they're right.", "quantities": [{"quantity": "the reaction's energy, in eV", "methods_and_checks": ["Plane-wave PAW DFT. rev-vdW-DF2 made the structures and vibrations, from starts that learned potentials proposed, and r²SCAN+rVV10, optB88-vdW and RPBE are single points on those structures. optB88-vdW is close kin to rev-vdW-DF2, so their agreement shows little, and RPBE has no dispersion, so it binds large fragments too weakly. A star marks what is adsorbed. Each fragment is alone in its cell on a clean face, where a film that grows is crowded and rough. Energies are electronic, with no zero-point energy unless they say so. Against 9 binding energies of H, O and small molecules on Ru, Rh and Ir, derived from measurements, the mean absolute error was 0.33 eV (29% of the mean size) in rev-vdW-DF2, 0.49 (43%) in r²SCAN+rVV10, 0.33 (29%) in optB88-vdW and 0.29 (25%) in RPBE. In rev-vdW-DF2, all of them were too strong. RPBE's error is mostly that of NH₃ and two alkanes, which it binds too weakly or not at all. In rev-vdW-DF2, 7 differences between them of over 0.2 eV (0.61 on average) were 25% off, and 100% had the right sign. So rev-vdW-DF2 missed our pass mark (0.2 eV and 25%, with differences under 50% off and 85% right in sign). Trends between faces are barely tested. No measured case had a halogen, a precursor or a large ligand, or was on Mo or a compound."], "members": [{"member": "Co(0001)", "rev-vdW-DF2": -0.76, "r²SCAN+rVV10": -0.49, "optB88-vdW": -0.76, "RPBE": -0.63}, {"member": "CoAl(110)", "rev-vdW-DF2": -0.76, "r²SCAN+rVV10": -0.82, "optB88-vdW": -0.83, "RPBE": -0.72}, {"member": "CoSi₂(110)", "rev-vdW-DF2": -1.15, "r²SCAN+rVV10": -1.34, "optB88-vdW": -1.16, "RPBE": -1.11}, {"member": "CsCl-type RuSi(110)", "rev-vdW-DF2": -0.2, "r²SCAN+rVV10": -0.33, "optB88-vdW": -0.23, "RPBE": 0.19}, {"member": "Cu(111)", "rev-vdW-DF2": 0.9, "r²SCAN+rVV10": 0.71, "optB88-vdW": 0.93, "RPBE": 1.09}, {"member": "Ir(100)", "rev-vdW-DF2": -0.1, "r²SCAN+rVV10": -0.14, "optB88-vdW": -0.07, "RPBE": -0.12}, {"member": "Ir(111)", "rev-vdW-DF2": -0.2, "r²SCAN+rVV10": -0.24, "optB88-vdW": -0.13, "RPBE": -0.02}, {"member": "Ir(211)", "rev-vdW-DF2": -0.32, "r²SCAN+rVV10": -0.37, "optB88-vdW": -0.26, "RPBE": -0.18}, {"member": "Mo(110)", "rev-vdW-DF2": -1.66, "r²SCAN+rVV10": -1.8, "optB88-vdW": -1.69, "RPBE": -1.69}, {"member": "Mo(111)", "rev-vdW-DF2": -1.35, "r²SCAN+rVV10": -1.42, "optB88-vdW": -1.26, "RPBE": -0.96}, {"member": "Mo(321)", "rev-vdW-DF2": -1.53, "r²SCAN+rVV10": -1.63, "optB88-vdW": -1.47, "RPBE": -1.25}, {"member": "Ni(111)", "rev-vdW-DF2": -0.52, "r²SCAN+rVV10": -0.54, "optB88-vdW": -0.49, "RPBE": -0.42}, {"member": "NiAl(100)", "rev-vdW-DF2": -0.73, "r²SCAN+rVV10": -0.74, "optB88-vdW": -0.82, "RPBE": -0.86}, {"member": "NiSi(111)", "rev-vdW-DF2": -0.76, "r²SCAN+rVV10": -0.85, "optB88-vdW": -0.78, "RPBE": -0.65}, {"member": "Pt(111)", "rev-vdW-DF2": 0.32, "r²SCAN+rVV10": 0.15, "optB88-vdW": 0.39, "RPBE": 0.54}, {"member": "Rh(100)", "rev-vdW-DF2": -0.05, "r²SCAN+rVV10": -0.13, "optB88-vdW": 0.0, "RPBE": 0.04}, {"member": "Rh(111)", "rev-vdW-DF2": -0.38, "r²SCAN+rVV10": -0.46, "optB88-vdW": -0.31, "RPBE": -0.18}, {"member": "Rh(211)", "rev-vdW-DF2": -0.2, "r²SCAN+rVV10": -0.24, "optB88-vdW": -0.14, "RPBE": -0.05}, {"member": "RhAl(110)", "rev-vdW-DF2": 0.08, "r²SCAN+rVV10": 0.04, "optB88-vdW": 0.06, "RPBE": 0.26}, {"member": "Ru(0001)", "rev-vdW-DF2": -1.22, "r²SCAN+rVV10": -1.37, "optB88-vdW": -1.17, "RPBE": -0.98}, {"member": "Ru(10-11)", "rev-vdW-DF2": -1.18, "r²SCAN+rVV10": -1.27, "optB88-vdW": -1.1, "RPBE": -1.14}, {"member": "Ru(10-15)", "rev-vdW-DF2": -0.94, "r²SCAN+rVV10": -1.05, "optB88-vdW": -0.87, "RPBE": -0.79}, {"member": "RuAl(100)", "rev-vdW-DF2": 0.18, "r²SCAN+rVV10": 0.33, "optB88-vdW": 0.09, "RPBE": 0.4}, {"member": "W(110)", "rev-vdW-DF2": -1.81, "r²SCAN+rVV10": -2.01, "optB88-vdW": -1.82, "RPBE": -1.84}, {"member": "η₂-CuAl(001)", "rev-vdW-DF2": -0.41, "r²SCAN+rVV10": -0.36, "optB88-vdW": -0.53, "RPBE": -0.27}], "agreement": {"margin": 0.05, "all methods but RPBE": {"on_each_member's_sign": {"agree": 23, "disagree": 0, "too_close_to_tell": 2}, "on_each_pair's_order": {"agree": 274, "disagree": 2, "too_close_to_tell": 24}}, "all methods": {"on_each_member's_sign": {"agree": 20, "disagree": 1, "too_close_to_tell": 4}, "on_each_pair's_order": {"agree": 268, "disagree": 15, "too_close_to_tell": 17}}, "r²SCAN+rVV10 against rev-vdW-DF2": {"on_each_member's_sign": {"agree": 23, "disagree": 0, "too_close_to_tell": 2}, "on_each_pair's_order": {"agree": 279, "disagree": 1, "too_close_to_tell": 20}, "mean_difference": -0.0648, "mean_absolute_difference_as_percent_of_the_mean_size": 14.5, "mean_absolute_difference_in_changes_between_members_as_percent_of_their_mean_size": 14.1}, "optB88-vdW against rev-vdW-DF2": {"on_each_member's_sign": {"agree": 24, "disagree": 0, "too_close_to_tell": 1}, "on_each_pair's_order": {"agree": 280, "disagree": 0, "too_close_to_tell": 20}, "mean_difference": 0.0132, "mean_absolute_difference_as_percent_of_the_mean_size": 7.4, "mean_absolute_difference_in_changes_between_members_as_percent_of_their_mean_size": 8.8}, "RPBE against rev-vdW-DF2": {"on_each_member's_sign": {"agree": 21, "disagree": 1, "too_close_to_tell": 3}, "on_each_pair's_order": {"agree": 277, "disagree": 8, "too_close_to_tell": 15}, "mean_difference": 0.136, "mean_absolute_difference_as_percent_of_the_mean_size": 21.6, "mean_absolute_difference_in_changes_between_members_as_percent_of_their_mean_size": 18.3}}}, {"quantity": "the barrier, as the rise from the reactants to the highest of them, the top and the products, in eV", "methods_and_checks": ["Plane-wave PAW DFT. rev-vdW-DF2 made the structures and vibrations, from starts that learned potentials proposed, and r²SCAN+rVV10, optB88-vdW and RPBE are single points on those structures. optB88-vdW is close kin to rev-vdW-DF2, so their agreement shows little, and RPBE has no dispersion, so it binds large fragments too weakly. A star marks what is adsorbed. Each fragment is alone in its cell on a clean face, where a film that grows is crowded and rough. Energies are electronic, with no zero-point energy unless they say so. Against 15 barriers of small molecules on Ru, Rh, Ir and NiAl, derived from measurements (three are those of functionals that match molecular beams, one of them RPBE), the mean absolute error was 0.41 eV (46% of the mean size) in rev-vdW-DF2, 0.50 (55%) in r²SCAN+rVV10, 0.35 (39%) in optB88-vdW and 0.16 (18%) in RPBE. On average rev-vdW-DF2 put the 7 from the gas 0.56 eV (77%) too low, the 5 splittings on the surface 0.29 eV (31%) too low and the 3 recombinations 0.28 eV (22%) too high. In rev-vdW-DF2, 29 differences between them of over 0.2 eV (0.87 on average) were 58% off, and 86% had the right sign. So rev-vdW-DF2 missed our pass mark (0.2 eV and 25%, with differences under 50% off and 85% right in sign). RPBE met it. Trends between faces are barely tested. No measured case had a halogen, a precursor or a large ligand, or was on Mo or a silicide."], "members": [{"member": "Co(0001)", "rev-vdW-DF2": 0.64, "r²SCAN+rVV10": 0.64, "optB88-vdW": 0.65, "RPBE": 0.75}, {"member": "CoAl(110)", "rev-vdW-DF2": 0.46, "r²SCAN+rVV10": 0.51, "optB88-vdW": 0.44, "RPBE": 0.53}, {"member": "CoSi₂(110)", "rev-vdW-DF2": 0.56, "r²SCAN+rVV10": 0.64, "optB88-vdW": 0.57, "RPBE": 0.69}, {"member": "CsCl-type RuSi(110)", "rev-vdW-DF2": 1.13, "r²SCAN+rVV10": 1.1, "optB88-vdW": 1.12, "RPBE": 1.51}, {"member": "Cu(111)", "rev-vdW-DF2": 1.68, "r²SCAN+rVV10": 1.58, "optB88-vdW": 1.71, "RPBE": 1.95}, {"member": "Ir(100)", "rev-vdW-DF2": 0.56, "r²SCAN+rVV10": 0.6, "optB88-vdW": 0.53, "RPBE": 0.56}, {"member": "Ir(111)", "rev-vdW-DF2": 1.46, "r²SCAN+rVV10": 1.54, "optB88-vdW": 1.51, "RPBE": 1.62}, {"member": "Ir(211)", "rev-vdW-DF2": 1.24, "r²SCAN+rVV10": 1.19, "optB88-vdW": 1.28, "RPBE": 1.58}, {"member": "Mo(110)", "rev-vdW-DF2": 0.23, "r²SCAN+rVV10": 0.24, "optB88-vdW": 0.21, "RPBE": 0.23}, {"member": "Mo(111)", "rev-vdW-DF2": 0.37, "r²SCAN+rVV10": 0.39, "optB88-vdW": 0.42, "RPBE": 0.64}, {"member": "Mo(321)", "rev-vdW-DF2": 0.24, "r²SCAN+rVV10": 0.29, "optB88-vdW": 0.22, "RPBE": 0.29}, {"member": "Ni(111)", "rev-vdW-DF2": 0.93, "r²SCAN+rVV10": 0.85, "optB88-vdW": 0.96, "RPBE": 1.08}, {"member": "NiAl(100)", "rev-vdW-DF2": 0.37, "r²SCAN+rVV10": 0.37, "optB88-vdW": 0.3, "RPBE": 0.35}, {"member": "NiSi(111)", "rev-vdW-DF2": 0.59, "r²SCAN+rVV10": 0.6, "optB88-vdW": 0.57, "RPBE": 0.79}, {"member": "Pt(111)", "rev-vdW-DF2": 2.04, "r²SCAN+rVV10": 2.06, "optB88-vdW": 2.11, "RPBE": 2.26}, {"member": "Rh(100)", "rev-vdW-DF2": 0.96, "r²SCAN+rVV10": 1.02, "optB88-vdW": 0.93, "RPBE": 0.95}, {"member": "Rh(111)", "rev-vdW-DF2": 1.3, "r²SCAN+rVV10": 1.33, "optB88-vdW": 1.36, "RPBE": 1.49}, {"member": "Rh(211)", "rev-vdW-DF2": 0.89, "r²SCAN+rVV10": 0.79, "optB88-vdW": 1.01, "RPBE": 1.47}, {"member": "RhAl(110)", "rev-vdW-DF2": 1.13, "r²SCAN+rVV10": 1.22, "optB88-vdW": 1.15, "RPBE": 1.38}, {"member": "Ru(0001)", "rev-vdW-DF2": 0.81, "r²SCAN+rVV10": 0.86, "optB88-vdW": 0.85, "RPBE": 0.96}, {"member": "Ru(10-11)", "rev-vdW-DF2": 0.52, "r²SCAN+rVV10": 0.56, "optB88-vdW": 0.52, "RPBE": 0.56}, {"member": "Ru(10-15)", "rev-vdW-DF2": 0.57, "r²SCAN+rVV10": 0.55, "optB88-vdW": 0.59, "RPBE": 0.78}, {"member": "RuAl(100)", "rev-vdW-DF2": 0.67, "r²SCAN+rVV10": 0.79, "optB88-vdW": 0.56, "RPBE": 0.89}, {"member": "W(110)", "rev-vdW-DF2": 0.16, "r²SCAN+rVV10": 0.16, "optB88-vdW": 0.13, "RPBE": 0.14}, {"member": "η₂-CuAl(001)", "rev-vdW-DF2": 0.78, "r²SCAN+rVV10": 0.87, "optB88-vdW": 0.69, "RPBE": 0.98}], "agreement": {"margin": 0.05, "all methods but RPBE": {"on_each_member's_sign": {"agree": 25, "disagree": 0}, "on_each_pair's_order": {"agree": 263, "disagree": 4, "too_close_to_tell": 33}}, "all methods": {"on_each_member's_sign": {"agree": 25, "disagree": 0}, "on_each_pair's_order": {"agree": 250, "disagree": 13, "too_close_to_tell": 37}}, "r²SCAN+rVV10 against rev-vdW-DF2": {"on_each_member's_sign": {"agree": 25, "disagree": 0}, "on_each_pair's_order": {"agree": 271, "disagree": 2, "too_close_to_tell": 27}, "mean_difference": 0.0184, "mean_absolute_difference_as_percent_of_the_mean_size": 6.0, "mean_absolute_difference_in_changes_between_members_as_percent_of_their_mean_size": 12.5}, "optB88-vdW against rev-vdW-DF2": {"on_each_member's_sign": {"agree": 25, "disagree": 0}, "on_each_pair's_order": {"agree": 274, "disagree": 1, "too_close_to_tell": 25}, "mean_difference": 0.004, "mean_absolute_difference_as_percent_of_the_mean_size": 4.9, "mean_absolute_difference_in_changes_between_members_as_percent_of_their_mean_size": 10.9}, "RPBE against rev-vdW-DF2": {"on_each_member's_sign": {"agree": 25, "disagree": 0}, "on_each_pair's_order": {"agree": 267, "disagree": 6, "too_close_to_tell": 27}, "mean_difference": 0.166, "mean_absolute_difference_as_percent_of_the_mean_size": 20.9, "mean_absolute_difference_in_changes_between_members_as_percent_of_their_mean_size": 29.8}}}]}